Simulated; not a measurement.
{"film": "Ni", "face": "Ni(111)", "precursor": "Ni(EtCp)2", "co_reactants": ["CH3CH2I", "H2"], "abbreviations": {"EtCpH": "1-ethylcyclopentadiene, C7H10", "EtCp": "ethylcyclopentadienyl, C7H9"}, "about": "A calculated cycle of thermal atomic layer deposition (ALD), in growth on one face of the film itself, so it says nothing of nucleation on another material. Its values are calculated, and use a measurement only where they say so. The precursor and the process may never have been tried, and volatility wasn't calculated. * marks an adsorbed species, (g) a gas and (s) a solid. Formulas show which atoms are joined, and no multiple bonds.", "caveat": "In rev-vdW-DF2's tests of this slab with Cl, CO and an adatom, a finer k-mesh than the energies' moved an energy of adsorption by up to 0.01 eV (0.8%), a wider cell (where the site was the same) by 0.007 eV (0.4%), and more held layers by 0.01 eV (0.6%), where the percentages are of those energies' mean size. r²SCAN+rVV10 makes the clean slab a stronger magnet than rev-vdW-DF2 does (0.81 μB an atom against 0.65), and can stand apart on it: counted from CH₄ and H₂, it puts a C atom 0.48 eV higher, against at most 0.13 on the pure metals without spin.", "series": ["Thermal ALD on Ni(111) with CH3CH2I and then H2, in which the metal's precursor changes", "Thermal ALD on Ni(111) from Ni(EtCp)2, in which the co-reactant changes", "Thermal ALD from Ni(EtCp)2 and CH3CH2I and then H2, in which the film or its face changes"], "conditions": "Ni(EtCp)2 at 10 Pa for 2 s, then CH3CH2I at 100 Pa for 10 s, then H2 at 100 Pa for 10 s, each followed by 5 s in vacuum.", "method": {"slab": "The slab was cut from the crystal at rev-vdW-DF2's lattice (a = 3.497 Å), and is 6.1 Å thick, with its lowest 50% of atoms held. It's a magnet in rev-vdW-DF2, with up to 0.7 μB on an atom, and the learned potentials that proposed its structures take no spin.", "dft": "Plane-wave PAW DFT in our DFT code. Each adsorbed fragment and each step was calculated alone on a slab about 11 to 14 Å wide. Learned potentials proposed poses and paths, and rev-vdW-DF2 gave the structures and the adsorbates' harmonic vibrations. r²SCAN+rVV10, optB88-vdW and RPBE are single points on those. optB88-vdW is close kin to rev-vdW-DF2, so their agreement shows little. RPBE has no dispersion, and can leave a molecule unbound on those structures, which acts as a false barrier to its landing, so its kinetics means little for bulky precursors.", "network": "The steps were listed by rule: the loss of each ligand, the scissions of small fragments, chosen transfers of H and of ligands, and the ways to volatile products. A step outside that list may be faster. A metal complex or silane that any of our cycles doses is taken only in the pose in which it lands, even where a step makes it on the face. Some have a form that is lower by 0.2 to about 2 eV, so such a step can be far too slow. A larger ligand breaks down only by the one or two routes that a rough search with the learned potential PET-MAD found easiest, and takes H in one order. That choice matters: for one Ru precursor, adding other cycles' carbon fragments cut the growth 7 to 600 times, and the precursor's own deposition thousands of times.", "rates": "Harmonic transition-state theory, on the adsorbates' own modes less a saddle's lowest, with those under 50 cm⁻¹ raised to that, and ideal gases with their full entropy. There's no tunnelling, and equivalent paths count once. Diffusion and a molecule's landing in its adsorbed state are assumed to have no barrier. An atom joins or leaves a solid, with no barrier, as a bare adatom. On a flat face a lone one usually lies well above the solid, so the last ligand may leave more easily at a real step or island. A metal atom can also do so with one of the face's O, as at a kink, and in a further run with one halogen. Either can give etching, which may or may not be real. Where DFT's layers of a compound film's own elements, or of Al or Zn, gather into islands, atoms also pass straight between those and the solids, which can speed etching as well as growth, though a step's values are a lone adatom's. Other atoms first have to leave theirs.", "simulation": "Our own mean-field rate equations, with 15 sites a nm² and nothing fitted to measurements, ran from the clean face for up to 100 cycles. Residues can go on building up for thousands, so even a growth that isn't marked as still changing may later fall, or stop. By-products never return, one with a metal, Si or B but no C or H leaves no faster than its vapour pressure in that functional allows (where it isn't also a reactant, and the calculated solids and 100 Pa of O2 can make it up; RPBE's is often many powers of ten above the others', and can give false etching), and the face keeps its structure. In a cycle, residues stay on top and block the face, and a solid that their chemical potentials favour is only noted. The precursor was also run by itself, on the steps that all its cycles on this face share, and once more with its metal's carbides, nitrides, oxides and phosphides free to grow and one atomic layer of the film within reach. Any carbon of its own can also become graphite, with no barrier, in a third such run, and in no other. In those three its own O, and its N except on a nitride, are crowded as its other fragments are. No other solid has a surface of its own, so the model can miss the growth of an oxide that ends a real window. The cycles ended sooner only where they repeated exactly, or were very slow to integrate. Any others are marked as still changing if their deposit varied by over 5% plus 0.005 atoms a nm² in the last 30, unless they swing. A swing's mean can depend on the time steps. Bare foreign adatoms that are under 1e-20 a site name no solid, unless the face also holds islands of them, or bare carbon chains.", "crowding": "A fragment's binding weakens as in DFT's layers of it, or of one with the same two or more atoms other than H, and steeply beyond the densest, which a small cell can make too sharp for a large ligand. Any other, and NH3, is raised by the layer's spreading pressure times its van der Waals footprint, and if it's volatile by at most its binding. Any attraction in DFT's layers is left out, unless single atoms gather into islands. A gas with a calculated vapour pressure counts as volatile above 1e-4 Pa, a sharp switch that can itself start or stop the growth. Only this cycle's own layers lend their curves, so another cycle on this face may crowd the same fragment differently. A molecule that may lie on top of the layer takes almost no room, so one that evaporates slowly can pile up past a layer. A metal complex's saddle is raised as its reactants are, and any other by the mean of its two sides. There are no hydrogen bonds between unlike species, so NH3 and H2O are hindered too much. In 5678 of our rev-vdW-DF2 calculations of a fragment or a saddle in a layer of another, made after this rule was chosen, the mean rise was 0.52 eV, and 0.80 eV by this rule, whose mean error was 0.50 eV (77% of the rises' mean size). 40% of those layers were of O, CO, Cl or F, and 75% on pure metals. A full layer can jam, since a step's products need their whole size in it, which can give a false lack of growth. Growth can be very sensitive to those sizes: making one residue 7% smaller cut one cycle's a hundredfold, and giving fragments that differ only in H their own sizes, in place of one, moved some onsets by over 200 K, in several functionals alike. The model also assumes that H crowds only H, that bare metal atoms crowd only each other, that a co-reactant's own O, N, halogen, Si, B, Al or Zn species crowd only each other (but for O beside a halide or oxide precursor), and that all the rest crowd each other. In DFT's layers those groups do crowd each other. The assumption stands in for a real layer's defects and for reactions on top of it, so the groups' amounts can add up to more than a real face holds. One further run has a single group. Where a layer was calculated in two cells, and its lone fragment binds more strongly in the wider one than in the narrower, that gain is left out, as is any smaller repulsion."}, "checks_against_measurements": ["This model missed our pass mark against published processes (70% of each outcome right, and temperatures within 50 K, better than guessing their median and 75% in order). So did an earlier version, whose cases guided its changes. It ran at its own doses, on flat faces, and is fitted to no case, but wasn't built blind to any. Growth counted, self-limited or not, at any temperature that the paper tried, unless one foreign solid stayed favoured. The figures are rev-vdW-DF2's. Its new cases are too few for a pass. Of 6 processes that grew the metal, it grew it in 3, but all of those are just old cases with one more dose. In 6 that grew an oxide or a nitride, it grew no metal, but nothing else either. For 7 precursors, its temperatures of decomposition were a mean 219 K from the published ones (42% of the absolute temperature; +162 K with its sign), or 120 K (23%; +40 K) if their carbon can become graphite, against 85 K for guessing their median. Many of the published ones are only upper bounds, and one is disputed. On the old cases, which are no test of the changes, it grew the metal in 19 of the 24 that did (RPBE in 4, and rev-vdW-DF2 in 2 if every adsorbate crowds every other), and wrongly in 3 of the 11 that didn't. It was off by 78 K (16%; +58 K) in 18 lowest reported temperatures of growth, against 47 K for guessing, and by 267 K (50%; +255 K) in 8 of decomposition, or 126 K (24%; +37 K) with graphite, against 86 K. Temperatures outside 50 to 650 °C count as those ends, and without graphite 9 of the 15 precursors didn't decompose below 650 °C. Most of the processes that grew the metal burn the ligands of Ru, Rh or Ir, and none confirms the model's growth from a chloride, or of a silicide or an aluminide.", "The model also missed our pass mark on published processes for Co, Cu, Ni, Pt, W and four nitrides, with no silicide or aluminide among them. They were listed beforehand, but the model was then changed after runs on closely related cycles, and a few weren't calculated. In rev-vdW-DF2 it grew the metal in 13 of 15 that did (7 if every adsorbate crowds every other, and 4 in RPBE), though two of those were only a Cu precursor's own decomposition. The count stayed at 13 until more of nitrogen's steps were added, which made it 14, but that came after these results had been seen, so the gain is no test. It grew the metal in just 2 of 12 more that had been set aside as poorer tests. It grew a conducting nitride in 2 of 10 that did, and only from 450 °C. Of 28 that gave an oxide, another nitride or nothing, it wrongly grew the conductor in 11 (4 with that crowding), and nothing in 14. With O₂ or O₃ as the only co-reactant, all 12 processes of Co, Cu, Ni and W really gave oxides, but it gave the metal in 7. It was off by a mean 122 K (23% of the absolute temperature; +89 K with its sign) in 11 lowest reported temperatures of growth, most of all on the nitrides, against 79 K for guessing their median. In 11 temperatures of decomposition, many only bounds and none on Cu or Ni, it was off by 264 K (51%; +264 K), or 135 K (26%; +84 K) with graphite, against 66 K. Those figures count as 650 °C the 2 that didn't grow below that, and the 7 that didn't decompose (1 with graphite).", "Against the tabulated enthalpies of 26 whole reactions of 12 precursors (halides, carbonyls and RuO₄), for each molecule of precursor, the mean absolute error was 1.57 eV (47% of the mean size) in rev-vdW-DF2, 1.59 (47%) in r²SCAN+rVV10, 1.94 (57%) in optB88-vdW and 1.76 (52%) in RPBE. Every one was too far uphill in every method, so the methods' spread doesn't show this error. VASP repeated three of them in all but RPBE, and was a further 0.05 to 0.36 eV uphill (2% to 13% of the error). In rev-vdW-DF2, 93 differences between them of over 0.3 eV (5.1 on average) were 15% off, and 95% had the right sign. So rev-vdW-DF2 missed our pass mark (0.5 eV and 15%). For 3 that burn two precursors' ligands, the mean absolute error was 5.53 eV (8.9% of the mean size) in rev-vdW-DF2, 4.46 (7.1%) in r²SCAN+rVV10, 5.67 (9.1%) in optB88-vdW and 4.88 (7.8%) in RPBE. So rev-vdW-DF2 missed our pass mark (the same).", "Against 15 barriers of small molecules on Ru, Rh, Ir and NiAl, derived from measurements (three are those of functionals that match molecular beams, one of them RPBE), the mean absolute error was 0.41 eV (46% of the mean size) in rev-vdW-DF2, 0.50 (55%) in r²SCAN+rVV10, 0.35 (39%) in optB88-vdW and 0.16 (18%) in RPBE. On average rev-vdW-DF2 put the 7 from the gas 0.56 eV (77%) too low, the 5 splittings on the surface 0.29 eV (31%) too low and the 3 recombinations 0.28 eV (22%) too high. In rev-vdW-DF2, 29 differences between them of over 0.2 eV (0.87 on average) were 58% off, and 86% had the right sign. So rev-vdW-DF2 missed our pass mark (0.2 eV and 25%, with differences under 50% off and 85% right in sign). RPBE met it. Trends between faces are barely tested. No measured case had a halogen, a precursor or a large ligand, or was on Mo or a silicide.", "Against 9 binding energies of H, O and small molecules on Ru, Rh and Ir, derived from measurements, the mean absolute error was 0.33 eV (29% of the mean size) in rev-vdW-DF2, 0.49 (43%) in r²SCAN+rVV10, 0.33 (29%) in optB88-vdW and 0.29 (25%) in RPBE. In rev-vdW-DF2, all of them were too strong. RPBE's error is mostly that of NH₃ and two alkanes, which it binds too weakly or not at all. In rev-vdW-DF2, 7 differences between them of over 0.2 eV (0.61 on average) were 25% off, and 100% had the right sign. So rev-vdW-DF2 missed our pass mark (0.2 eV and 25%, with differences under 50% off and 85% right in sign). Trends between faces are barely tested. No measured case had a halogen, a precursor or a large ligand, or was on Mo or a compound."], "this_network": {"fragments": 57, "steps": {"with a saddle": 64, "with an estimated top": 6, "dropped, since a fragment of theirs falls apart by itself": 3}, "layers": 8}, "how_steps_are_given": "Each functional's list is the reaction energy and the barrier (electronic, in eV), and log10 of the rate constant per second at 200, 300 and 400 °C. All are for the bare face, and count from reactants that lie apart, so crowding changes them. A rate is the constant times each reactant's coverage, and a landing's is for one site at its dose's pressure. The bonds and the prefactor are rev-vdW-DF2's, and the prefactor goes with the electronic barrier at 300 °C. The lists of fastest steps rank only scissions, chosen transfers and desorption, and not additions or most other reverse steps, which may be faster.", "cycle": {"simulation": "rev-vdW-DF2's at 500 °C", "outcome": "self-limited growth", "its last cycle's balance for each Ni atom, to two figures, without traces but with side reactions, which an endless supply of gas can make huge": "Ni(EtCp)2(g) + 0.24 CH3CH2I(g) + 7.4 H2(g) → Ni(s) + 5.9 C2H4(g) + 0.067 C2H2(g) + 2.5 CH4(g) + 0.23 HI(g)", "route": "One closed route along that cycle's net flows, for one unit of Ni. Others run beside it, so its net reaction needn't be the balance. On balance this route takes up no CH3CH2I.", "net": {"reaction": "Ni(EtCp)2(g) + 5 H2(g) → Ni(s) + 7 C2H4(g)", "electronic energy, and free energy at 200, 300 and 400 °C with each gas at 1 bar, in eV": {"rev-vdW-DF2": [1.36, -0.04, -0.34], "r²SCAN+rVV10": [1.69, 0.62, -0.01], "optB88-vdW": [1.15, 0.08, -0.25, -0.55], "RPBE": [-0.03, -1.1, -1.43, -1.73]}, "by_other_methods": {"about": "Enthalpy at 298 K, partly from measurement. The gases and the solid's free atoms are in each method, in Gaussians, with rev-vdW-DF2's vibrations. The atoms condense by their elements' measured enthalpies of sublimation (CRC Handbook, 2000), and a compound forms from its elements in rev-vdW-DF2. It has no spin–orbit coupling, whose lowering of a heavy atom would put deposition further downhill. No rate or simulation uses it. Against the tabulated enthalpies of 12 reductions of gaseous halides and oxides by H₂, the mean absolute error was 0.46 eV (20% of the mean size) in ωB97M-V, 0.55 (23%) in ωB97M(2) and 0.35 (15%) in CCSD(T). So ωB97M-V missed our pass mark (0.5 eV and 15%). On the 26 reactions by which the slabs' methods were checked, the mean absolute error was 0.72 eV (21% of the mean size) in ωB97M-V, 0.85 (25%) in ωB97M(2) and 0.32 (9.4%) in CCSD(T). On the 3 that burn ligands, the mean absolute error was 1.68 eV (2.7% of the mean size) in ωB97M-V, 1.68 (2.7%) in ωB97M(2) and 0.32 (2.1%) in CCSD(T) (on the 1 that gave a value). No scored case had Rh or Ir. The double hybrid ωB97M(2) can break down on Ni and Co complexes: it gives 4.0 eV for Ni(CO)4 → Ni + 4 CO, over twice CCSD(T)'s 1.9. No scored case had Co.", "enthalpy_at_25_°C_eV": {"ωB97M-V": 1.41, "ωB97M(2)": 2.5}}}, "doses": [{"dose": "Ni(EtCp)2", "sum": "Ni(EtCp)2(g) → Ni(s) + 14/5 CCHCHCHC* + 24/5 H2(g)", "steps": [{"step": "Ni(EtCp)2(g) → Ni(EtCp)2*", "rev-vdW-DF2": [-2.01, 0.0, 3.7, 3.7, 3.6], "r²SCAN+rVV10": [-1.93, 0.0, 3.7, 3.7, 3.6], "optB88-vdW": [-2.01, 0.0, 3.7, 3.7, 3.6], "RPBE": [0.13, 0.13, -4.0, -3.6, -3.4]}, {"step": "Ni(EtCp)2* → Ni(cyclo[C(CHCH3)CHCHCHCH])(EtCp)* + H*", "rev-vdW-DF2": [-1.76, 0.45, 9.6, 10.2, 10.7], "r²SCAN+rVV10": [-1.85, 0.47, 9.5, 10.1, 10.6], "optB88-vdW": [-1.5, 0.59, 8.2, 9.1, 9.7], "RPBE": [-0.08, 0.79, 6.1, 7.3, 8.2], "bonds_at_the_saddle": "C–H 1.46 Å", "log10_prefactor": 14.2}, {"step": "Ni(cyclo[C(CHCH3)CHCHCHCH])(EtCp)* → Ni(EtCp)* + cyclo[C(CHCH3)CHCHCHCH]*", "rev-vdW-DF2": [-0.31, 8.8, 9.6, 10.2], "r²SCAN+rVV10": [-0.16, 0.47, 7.8, 8.8, 9.5], "optB88-vdW": [0.21, 10.7, 11.1, 11.5], "RPBE": [-1.31, 0.09, 11.9, 12.1, 12.3], "bonds_at_the_saddle": "Ni–C 2.59 Å", "log10_prefactor": 13.0}, {"step": "Ni(EtCp)* → Ni* + (EtCp)*", "note": "Its top is the highest of several saddles.", "rev-vdW-DF2": [0.25, 0.63, 6.3, 7.3, 8.1], "r²SCAN+rVV10": [0.35, 0.67, 5.9, 6.9, 7.7], "optB88-vdW": [0.36, 0.71, 5.4, 6.6, 7.4], "RPBE": [0.85, 1.39, -1.8, 0.6, 2.4], "bonds_at_the_saddle": "Ni–C 2.78 Å", "log10_prefactor": 12.9}, {"step": "(EtCp)* → cyclo[C(CHCH3)CHCHCHCH]* + H*", "rev-vdW-DF2": [-0.3, 0.35, 10.4, 10.8, 11.1], "r²SCAN+rVV10": [-0.27, 0.36, 10.3, 10.7, 11.0], "optB88-vdW": [-0.25, 0.43, 9.5, 10.1, 10.5], "RPBE": [0.04, 0.65, 7.2, 8.2, 8.8], "bonds_at_the_saddle": "C–H 1.45 Å", "log10_prefactor": 13.9}, {"step": "cyclo[C(CHCH3)CHCHCHCH]* → cyclo[C(CHCH2)CHCHCHCH]* + H*", "times": "2", "rev-vdW-DF2": [-0.19, 0.54, 8.6, 9.3, 9.9], "r²SCAN+rVV10": [0.45, 9.5, 10.1, 10.6], "optB88-vdW": [-0.06, 0.68, 7.0, 8.1, 8.8], "RPBE": [0.11, 0.76, 6.2, 7.4, 8.2], "bonds_at_the_saddle": "C–H 1.42 Å", "log10_prefactor": 14.1}, {"step": "cyclo[C(CHCH2)CHCHCHCH]* → cyclo[C(CHCH)CHCHCHCH]* + H*", "times": "2", "rev-vdW-DF2": [-0.01, 0.61, 7.6, 8.6, 9.3], "r²SCAN+rVV10": [-0.03, 0.65, 7.2, 8.2, 8.9], "optB88-vdW": [0.05, 0.68, 6.9, 8.0, 8.7], "RPBE": [0.09, 0.71, 6.6, 7.7, 8.5], "bonds_at_the_saddle": "C–H 1.73 Å", "log10_prefactor": 14.0}, {"step": "cyclo[C(CHCH)CHCHCHCH]* → cyclo[C(CHC)CHCHCHCH]* + H*", "times": "2", "rev-vdW-DF2": [-0.04, 0.58, 8.1, 9.0, 9.6], "r²SCAN+rVV10": [0.05, 0.62, 7.6, 8.6, 9.3], "optB88-vdW": [-0.01, 0.61, 7.7, 8.7, 9.4], "RPBE": [0.02, 0.64, 7.4, 8.4, 9.2], "bonds_at_the_saddle": "C–H 1.77 Å", "log10_prefactor": 14.1}, {"step": "cyclo[C(CHC)CHCHCHCH]* → CHCHCHCHCCHC*", "times": "2", "rev-vdW-DF2": [0.61, 0.86, 4.5, 6.0, 7.1], "r²SCAN+rVV10": [0.55, 0.95, 3.5, 5.2, 6.4], "optB88-vdW": [0.67, 0.94, 3.7, 5.4, 6.5], "RPBE": [0.71, 0.96, 3.5, 5.2, 6.4], "bonds_at_the_saddle": "C–C 2.02 Å", "log10_prefactor": 13.6}, {"step": "CHCHCHCHCCHC* → CCHCHCHCCHC* + H*", "times": "2", "rev-vdW-DF2": [-0.1, 0.5, 8.9, 9.7, 10.3], "r²SCAN+rVV10": [-0.09, 0.49, 8.9, 9.7, 10.3], "optB88-vdW": [-0.1, 0.52, 8.6, 9.5, 10.1], "RPBE": [-0.09, 0.53, 8.5, 9.4, 10.0], "bonds_at_the_saddle": "C–H 1.70 Å", "log10_prefactor": 14.1}, {"step": "CCHCHCHCCHC* → CCHCHCHC* + CHC*", "times": "2", "rev-vdW-DF2": [-0.25, 0.89, 4.8, 6.4, 7.5], "r²SCAN+rVV10": [-0.1, 1.02, 3.4, 5.2, 6.5], "optB88-vdW": [-0.3, 0.86, 5.1, 6.7, 7.7], "RPBE": [-0.55, 0.64, 7.4, 8.5, 9.3], "bonds_at_the_saddle": "C–C 1.98 Å", "log10_prefactor": 14.2}, {"step": "CHC* → CH* + C*", "times": "2/5", "rev-vdW-DF2": [0.44, 1.3, -0.6, 1.7, 3.4], "r²SCAN+rVV10": [0.66, 1.51, -2.8, -0.1, 1.8], "optB88-vdW": [0.42, 1.31, -0.7, 1.6, 3.3], "RPBE": [0.5, 1.35, -1.1, 1.3, 3.1], "bonds_at_the_saddle": "C–C 1.96 Å", "log10_prefactor": 13.2}, {"step": "CH* → C* + H*", "times": "2/5", "rev-vdW-DF2": [0.43, 1.3, 0.7, 3.0, 4.5], "r²SCAN+rVV10": [0.42, 1.27, 1.0, 3.2, 4.7], "optB88-vdW": [0.48, 1.36, 0.1, 2.5, 4.1], "RPBE": [0.58, 1.43, -0.7, 1.8, 3.5], "bonds_at_the_saddle": "C–H 1.73 Å", "log10_prefactor": 14.4}, {"step": "CHC* + C* → CCHC*", "times": "4/5", "rev-vdW-DF2": [-0.23, 1.04, 2.1, 4.0, 5.4], "r²SCAN+rVV10": [-0.21, 0.98, 2.7, 4.5, 5.8], "optB88-vdW": [-0.25, 1.03, 2.1, 4.1, 5.4], "RPBE": [-0.34, 0.99, 2.5, 4.4, 5.7], "bonds_at_the_saddle": "C–C 2.03 Å", "log10_prefactor": 13.1}, {"step": "CCHC* + CHC* → CCHCCHC*", "times": "4/5", "rev-vdW-DF2": [-0.48, 0.99, 2.5, 4.4, 5.7], "r²SCAN+rVV10": [-0.52, 1.02, 2.3, 4.2, 5.5], "optB88-vdW": [-0.52, 0.96, 2.9, 4.7, 6.0], "RPBE": [1.02, 2.2, 4.1, 5.5], "bonds_at_the_saddle": "C–C 2.15 Å", "log10_prefactor": 13.1}, {"step": "CCHCCHC* + H* → CCHCHCHC*", "times": "4/5", "rev-vdW-DF2": [-0.67, 0.56, 7.3, 8.4, 9.1], "r²SCAN+rVV10": [-0.57, 0.55, 7.4, 8.4, 9.2], "optB88-vdW": [-0.84, 0.58, 7.1, 8.2, 8.9], "RPBE": [-1.11, 0.56, 7.3, 8.3, 9.1], "bonds_at_the_saddle": "C–H 1.69 Å", "log10_prefactor": 13.3}, {"step": "2 H* → H2*, with no saddle by assumption", "times": "24/5", "note": "Many starts of H2* fell apart as they relaxed on the learned potential PET-MAD, so the simulation lets it split and rejoin with no saddle, beside any path that has one. DFT didn't test that.", "reaction_energy_eV": {"rev-vdW-DF2": 0.82, "r²SCAN+rVV10": 0.85, "optB88-vdW": 0.79, "RPBE": 0.76}}, {"step": "H2* → H2(g)", "times": "24/5", "rev-vdW-DF2": [0.26, 0.26, 11.8, 12.2, 12.4], "r²SCAN+rVV10": [0.35, 0.35, 10.9, 11.4, 11.7], "optB88-vdW": [0.2, 0.2, 12.5, 12.7, 12.9], "RPBE": [0.0, 0.0, 13.0, 13.1, 13.1], "log10_prefactor": 14.4}, {"step": "Ni* → Ni(s)", "reaction_energy_eV": {"rev-vdW-DF2": -1.17, "r²SCAN+rVV10": -1.26, "optB88-vdW": -1.11, "RPBE": -1.05}}]}, {"dose": "H2", "sum": "14/5 CCHCHCHC* + 49/5 H2(g) → 7 C2H4(g)", "steps": [{"step": "CCHCHCHC* → CCHCCHC* + H*", "times": "14/5", "rev-vdW-DF2": [0.67, 1.23, 1.3, 3.4, 4.8], "r²SCAN+rVV10": [0.57, 1.12, 2.5, 4.3, 5.6], "optB88-vdW": [0.84, 1.42, -0.7, 1.6, 3.3], "RPBE": [1.11, 1.68, -3.4, -0.6, 1.4], "bonds_at_the_saddle": "C–H 1.69 Å", "log10_prefactor": 14.2}, {"step": "CCHCCHC* → CCHC* + CHC*", "times": "14/5", "rev-vdW-DF2": [0.48, 1.47, -1.6, 1.1, 3.0], "r²SCAN+rVV10": [0.52, 1.54, -2.3, 0.5, 2.5], "optB88-vdW": [0.52, 1.48, -1.6, 1.1, 2.9], "RPBE": [1.53, -2.2, 0.6, 2.6], "bonds_at_the_saddle": "C–C 2.15 Å", "log10_prefactor": 14.0}, {"step": "CCHC* → CHC* + C*", "times": "14/5", "rev-vdW-DF2": [0.23, 1.26, 0.3, 2.6, 4.2], "r²SCAN+rVV10": [0.21, 1.19, 1.1, 3.3, 4.8], "optB88-vdW": [0.25, 1.28, 0.1, 2.5, 4.1], "RPBE": [0.34, 1.33, -0.3, 2.1, 3.8], "bonds_at_the_saddle": "C–C 2.03 Å", "log10_prefactor": 13.8}, {"step": "H2(g) → H2*", "times": "49/5", "rev-vdW-DF2": [-0.26, 0.0, 5.8, 5.7, 5.7], "r²SCAN+rVV10": [-0.35, 0.0, 5.8, 5.7, 5.7], "optB88-vdW": [-0.2, 0.0, 5.8, 5.7, 5.7], "RPBE": [0.0, 0.0, 4.2, 4.4, 4.5]}, {"step": "H2* → 2 H*, with no saddle by assumption", "times": "49/5", "note": "Many starts of H2* fell apart as they relaxed on the learned potential PET-MAD, so the simulation lets it split and rejoin with no saddle, beside any path that has one. DFT didn't test that.", "reaction_energy_eV": {"rev-vdW-DF2": -0.82, "r²SCAN+rVV10": -0.85, "optB88-vdW": -0.79, "RPBE": -0.76}}, {"step": "C* + H* → CH*", "times": "7/5", "rev-vdW-DF2": [-0.43, 0.87, 4.6, 6.2, 7.3], "r²SCAN+rVV10": [-0.42, 0.85, 4.8, 6.3, 7.5], "optB88-vdW": [-0.48, 0.88, 4.5, 6.1, 7.3], "RPBE": [-0.58, 0.85, 4.7, 6.3, 7.4], "bonds_at_the_saddle": "C–H 1.73 Å", "log10_prefactor": 13.8}, {"step": "CH* + C* → CHC*", "times": "7/5", "rev-vdW-DF2": [-0.44, 0.86, 4.0, 5.6, 6.8], "r²SCAN+rVV10": [-0.66, 0.85, 4.2, 5.8, 6.9], "optB88-vdW": [-0.42, 0.89, 3.8, 5.4, 6.6], "RPBE": [-0.5, 0.84, 4.2, 5.8, 6.9], "bonds_at_the_saddle": "C–C 1.96 Å", "log10_prefactor": 13.2}, {"step": "CHC* + H* → CH2C*", "times": "7", "rev-vdW-DF2": [0.03, 0.87, 3.9, 5.5, 6.7], "r²SCAN+rVV10": [0.11, 0.86, 4.0, 5.6, 6.7], "optB88-vdW": [-0.08, 0.89, 3.7, 5.4, 6.5], "RPBE": [-0.16, 0.84, 4.2, 5.8, 6.9], "bonds_at_the_saddle": "C–H 1.34 Å", "log10_prefactor": 13.2}, {"step": "CH2C* + H* → CH2CH*", "times": "7", "rev-vdW-DF2": [0.34, 0.65, 6.4, 7.6, 8.5], "r²SCAN+rVV10": [0.26, 0.61, 6.8, 8.0, 8.8], "optB88-vdW": [0.33, 0.66, 6.2, 7.5, 8.4], "RPBE": [0.3, 0.65, 6.4, 7.6, 8.5], "bonds_at_the_saddle": "C–H 1.67 Å", "log10_prefactor": 13.3}, {"step": "CH2CH* + H* → C2H4*", "times": "7", "rev-vdW-DF2": [-0.02, 0.58, 7.2, 8.3, 9.1], "r²SCAN+rVV10": [-0.04, 0.58, 7.2, 8.4, 9.1], "optB88-vdW": [-0.08, 0.58, 7.1, 8.3, 9.1], "RPBE": [-0.13, 0.57, 7.3, 8.4, 9.2], "bonds_at_the_saddle": "C–H 1.75 Å", "log10_prefactor": 13.4}, {"step": "C2H4* → C2H4(g)", "times": "7", "rev-vdW-DF2": [1.1, 1.1, 5.0, 7.0, 8.3], "r²SCAN+rVV10": [1.29, 1.29, 3.0, 5.3, 6.9], "optB88-vdW": [1.01, 1.01, 5.9, 7.8, 9.0], "RPBE": [0.24, 0.24, 13.0, 13.1, 13.1], "log10_prefactor": 16.7}]}]}, "competing_reactions": {"fastest_steps_of_each_reactant_and_ligand": {"Ni(EtCp)2*": [{"step": "Ni(EtCp)2* → Ni(cyclo[C(CHCH3)CHCHCHCH])(EtCp)* + H*", "values": "as above"}, {"step": "Ni(EtCp)2* + H* → Ni(EtCp)* + EtCpH*", "note": "Its top isn't a converged saddle, but is held where a learned potential's was.", "rev-vdW-DF2": [-1.13, 9.0, 9.7, 10.2], "r²SCAN+rVV10": [-1.09, 0.27, 10.2, 10.7, 11.0], "optB88-vdW": [-1.18, 0.39, 8.9, 9.6, 10.1], "RPBE": [-0.79, 0.63, 6.4, 7.5, 8.3], "log10_prefactor": 13.1}, {"step": "Ni(EtCp)2* → Ni(EtCp)* + (EtCp)*", "note": "Its top isn't a converged saddle, but is held where a learned potential's was.", "rev-vdW-DF2": [-1.78, 7.3, 8.1, 8.7], "r²SCAN+rVV10": [-1.74, 0.47, 7.8, 8.5, 9.0], "optB88-vdW": [-1.75, 0.6, 6.3, 7.3, 8.0], "RPBE": [-1.42, 1.02, 1.9, 3.7, 4.9], "log10_prefactor": 12.6}, {"step": "Ni(EtCp)2* → Ni(EtCp)2(g)", "rev-vdW-DF2": [2.01, 2.01, -2.1, 1.6, 4.1], "r²SCAN+rVV10": [1.93, 1.93, -1.3, 2.2, 4.7], "optB88-vdW": [2.01, 2.01, -2.2, 1.5, 4.1], "RPBE": [-0.13, 0.0, 13.0, 13.1, 13.1], "log10_prefactor": 19.2}], "CH3CH2I*": [{"step": "CH3CH2I* → CH3CH* + H* + I*", "note": "Its top isn't a converged saddle, but is held where a learned potential's was. In DFT further bonds parted beyond its top. No minimum was found for CH3CHI*, whose pieces stand for it.", "rev-vdW-DF2": [-1.4, 8.9, 9.4, 9.7], "r²SCAN+rVV10": [-1.62, 0.25, 9.3, 9.7, 9.9], "optB88-vdW": [-1.26, 0.33, 8.5, 9.0, 9.4], "RPBE": [-0.99, 6.5, 7.4, 8.0], "log10_prefactor": 11.9}, {"step": "CH3CH2I* → C2H5* + I*", "note": "Its top isn't a converged saddle, but is held where a learned potential's was.", "rev-vdW-DF2": [-1.13, 7.9, 8.8, 9.4], "r²SCAN+rVV10": [-1.47, 0.41, 9.0, 9.6, 10.1], "optB88-vdW": [-1.04, 0.54, 7.6, 8.5, 9.1], "RPBE": [-0.8, 0.75, 5.4, 6.7, 7.6], "log10_prefactor": 13.2}, {"step": "CH3CH2I* → CH3CH2I(g)", "rev-vdW-DF2": [1.1, 1.1, 4.9, 6.8, 8.1], "r²SCAN+rVV10": [1.18, 1.18, 4.0, 6.1, 7.5], "optB88-vdW": [1.11, 1.11, 4.8, 6.7, 8.0], "RPBE": [0.15, 0.15, 13.0, 13.1, 13.1], "log10_prefactor": 16.5}], "H2*": [{"step": "H2* → 2 H*", "rev-vdW-DF2": [-0.82, 0.07, 13.0, 13.1, 13.1], "r²SCAN+rVV10": [-0.85, 0.07, 13.0, 13.1, 13.1], "optB88-vdW": [-0.79, 0.1, 12.8, 12.9, 12.9], "RPBE": [-0.76, 0.09, 12.9, 13.0, 13.0], "bonds_at_the_saddle": "H–H 1.13 Å", "log10_prefactor": 13.7}, {"step": "H2* → H2(g)", "values": "as above"}], "(EtCp)*": [{"step": "(EtCp)* → cyclo[C(CHCH3)CHCHCHCH]* + H*", "values": "as above"}]}, "the_precursor_alone": {"about": "One dose and purge of the precursor on the clean face at 400 °C, in rev-vdW-DF2's simulation.", "gases_given_off_less_taken_up_per_nm2": {"H2(g)": 8.6, "Ni(EtCp)2(g)": -1.8}, "left_on_each_nm2": {"CCHCHCHC*": 4.9, "CCHCCHC*": 0.082}, "one_of_its_routes": "Ni(EtCp)2(g) → Ni(s) + 14/5 CCHCHCHC* + 24/5 H2(g)", "steps": [{"step": "Ni(EtCp)2(g) → Ni(EtCp)2*", "values": "as above"}, {"step": "Ni(EtCp)2* → Ni(cyclo[C(CHCH3)CHCHCHCH])(EtCp)* + H*", "values": "as above"}, {"step": "Ni(cyclo[C(CHCH3)CHCHCHCH])(EtCp)* → Ni(EtCp)* + cyclo[C(CHCH3)CHCHCHCH]*", "values": "as above"}, {"step": "Ni(EtCp)* → Ni* + (EtCp)*", "values": "as above"}, {"step": "(EtCp)* → cyclo[C(CHCH3)CHCHCHCH]* + H*", "values": "as above"}, {"step": "cyclo[C(CHCH3)CHCHCHCH]* → cyclo[C(CHCH2)CHCHCHCH]* + H*", "times": "2", "values": "as above"}, {"step": "cyclo[C(CHCH2)CHCHCHCH]* → cyclo[C(CHCH)CHCHCHCH]* + H*", "times": "2", "values": "as above"}, {"step": "cyclo[C(CHCH)CHCHCHCH]* → cyclo[C(CHC)CHCHCHCH]* + H*", "times": "2", "values": "as above"}, {"step": "cyclo[C(CHC)CHCHCHCH]* → CHCHCHCHCCHC*", "times": "2", "values": "as above"}, {"step": "CHCHCHCHCCHC* → CCHCHCHCCHC* + H*", "times": "2", "values": "as above"}, {"step": "CCHCHCHCCHC* → CCHCHCHC* + CHC*", "times": "2", "values": "as above"}, {"step": "CHC* → CH* + C*", "times": "2/5", "values": "as above"}, {"step": "CH* → C* + H*", "times": "2/5", "values": "as above"}, {"step": "CHC* + C* → CCHC*", "times": "4/5", "values": "as above"}, {"step": "CCHC* + CHC* → CCHCCHC*", "times": "4/5", "values": "as above"}, {"step": "CCHCCHC* + H* → CCHCHCHC*", "times": "4/5", "values": "as above"}, {"step": "2 H* → H2*, with no saddle by assumption", "times": "24/5", "values": "as above"}, {"step": "H2* → H2(g)", "times": "24/5", "values": "as above"}, {"step": "Ni* → Ni(s)", "values": "as above"}]}, "by_thermodynamics": {"about": "Each reactant's most favourable overall reaction by itself or with the film, whatever its rate, among the calculated solids and this network's gases, by rev-vdW-DF2's free energy at 300 °C.", "Ni(EtCp)2": {"reaction": "Ni(EtCp)2(g) → Ni(s) + 19/2 C(s) + 9/2 CH4(g)", "electronic energy, and free energy at 200, 300 and 400 °C with each gas at 1 bar, in eV": {"rev-vdW-DF2": [-5.77, -7.82, -8.19, -8.54], "r²SCAN+rVV10": [-5.61, -7.66, -8.03, -8.39], "optB88-vdW": [-5.9, -7.95, -8.33, -8.68], "RPBE": [-4.84, -6.89, -7.26, -7.62]}, "agreement": "The functionals agree on the sign at 300 °C, where they differ by up to 1.07 eV, or 13% of its mean size."}, "CH3CH2I": {"reaction": "1/2 Ni(s) + CH3CH2I(g) → 1/2 NiI2(s) + 3/4 C(s) + 5/4 CH4(g)", "electronic energy, and free energy at 200, 300 and 400 °C with each gas at 1 bar, in eV": {"rev-vdW-DF2": [-1.06, -1.09, -1.09, -1.08], "r²SCAN+rVV10": [-1.4, -1.42, -1.42, -1.42], "optB88-vdW": [-1.18, -1.21, -1.21, -1.2], "RPBE": [-0.65, -0.67, -0.67, -0.67]}, "agreement": "The functionals agree on the sign at 300 °C, where they differ by up to 0.75 eV, or 68% of its mean size."}, "H2": "none"}, "decomposition_in_the_gas": {"method": "Single points in Gaussian bases in our DFT code, on PBE0-D3(BJ) structures, for the single steps that a search with the learned potential OrbMol-v2 found likeliest. Saddles have transition-state theory's rates, and bonds that break without one a ceiling, from rejoining at every collision. The rates are for 10 Pa of the vapour in 100 Pa of N2, and are forward ones alone, so less is lost where the products rejoin. Surfaces, chains and routes of several steps aren't counted, and can be far faster. Against 5 measured rates of silanes' and aluminium alkyls' eliminations at high pressure, the rates were off by a mean factor of 18.1 in ωB97M-V, 19.8 in PBE0-D3(BJ) and 86.0 in r²SCAN-D4. As free-energy barriers, in ωB97M-V, 8 differences between them of over 0.2 eV (0.68 on average) were 29% off, and 100% had the right sign. So ωB97M-V missed our pass mark (tenfold, with differences under 50% off and 85% right in sign). No transition metal's rate was checked, nor the slowing at low pressure. These rates aren't in the simulation.", "Ni(EtCp)2": {"fastest_at_400_°C": "Ni(EtCp)2 → NiH(EtCp) + cyclo[C(CHCH3)CHCHCHCH]", "log10 of a ceiling on the calculated channels' forward rate per second at 200, 300 and 400 °C": {"ωB97M-V": [-12.8, -8.1, -4.6], "PBE0-D3(BJ)": [-11.4, -7.0, -3.7], "r²SCAN-D4": [-8.5, -4.0, -0.8], "ωB97M(2)": [-11.2, -6.0, -2.4]}}, "CH3CH2I": {"fastest_at_400_°C": "CH3CH2I → C2H5 + I", "log10 of a ceiling on the calculated channels' forward rate per second at 200, 300 and 400 °C": {"ωB97M-V": [-9.1, -5.1, -2.4], "PBE0-D3(BJ)": [-9.4, -5.3, -2.5], "r²SCAN-D4": [-8.0, -4.2, -1.5], "ωB97M(2)": [-10.2, -6.0, -3.1], "CCSD(T)": [-10.0, -5.8, -3.0]}}, "H2": {"fastest_at_400_°C": "H2 → 2 H", "log10 of a ceiling on the calculated channels' forward rate per second at 200, 300 and 400 °C": {"ωB97M-V": [-39.8, -31.6, -25.8], "PBE0-D3(BJ)": [-38.0, -30.1, -24.5], "r²SCAN-D4": [-39.4, -31.3, -25.6], "ωB97M(2)": [-39.8, -31.6, -25.8], "CCSD(T)": [-40.2, -31.9, -26.1]}}}}, "simulated_growth": {"about": "Simulated every 25 °C. Growth is the metal's atoms a nm² in the last cycle, and counts from 0.15. It's unlimited, as in chemical vapour deposition, if it's over 30 or if a dose of the precursor by itself still deposits over a quarter as much after 200 to 1,900 s of it, on the shared steps, which lack any traps or routes that this cycle's add. That deposit may then still be changing, by tenfold or more. What one reactant deposits otherwise is named at about that share, and etching is a net loss of the metal. Such rates assume an endless supply of gas. Self-limited growth needn't be saturated, since the cycle may clear the residues that stop a reactant by itself. A window is where growth is self-limited, the metal's share of the deposit is within 9 at.% of the film's, the precursor doesn't go on depositing with its residues, and no foreign solid is named. One is named only if it's favoured at the end of every dose (in unlimited growth, of the precursor's), among the elements and the incomplete set of compounds, nearly all binary, that were calculated. The face also has to hold over one atom a nm² of each of its foreign elements, even if only in whole ligands, so a solid may be favoured within a window too. Of several, the one that gains most for each of its atoms is named, though another may be more stable. All four functionals put every checked deposition from a halide, a carbonyl or RuO4 too far uphill, by about half of its enthalpy's mean size, so a lack of growth, or etching, may be false even where they agree.", "doubt": "The precursor's carbon has no sink in the model's main runs, so any that stays shuts the face, and limits the growth by assumption. A lack of deposition by the precursor alone, or a window's upper end, is therefore no sign that it's stable. In the other limit, if its carbon can also become graphite with no barrier, which may be too easy, the precursor alone first goes on depositing at 350 °C in rev-vdW-DF2. Only bare C atoms and chains become graphite, so any other fragments can jam the face, and delay that by over 100 K. At 400 °C in r²SCAN+rVV10, where no growth is given, Ni starts to deposit within 200 more cycles, though perhaps not as the pure film. A functional was run so long at one temperature at most, so growth may start late at others too.", "rev-vdW-DF2": {"outcomes": {"50 to 125 °C": "no growth of Ni, with solid C favoured", "150 °C": "no growth of Ni", "175 °C": "no growth of Ni, with solid C favoured", "200 to 275 °C": "no growth of Ni", "300 to 375 °C": "no growth of Ni, with solid C favoured", "400 °C": "no growth of Ni", "425 to 475 °C": "no growth of Ni, with solid C favoured", "500 to 650 °C": "self-limited growth"}, "°C": [100, 150, 200, 250, 300, 350, 400], "Ni in a cycle": [0.0077, 0, 0, 0, 0, 0, 0], "Ni from the precursor alone, with no sink for its carbon": [0, 0, 0, 0, 0, 0, 0], "Ni from the precursor alone, if its residues can form solids, and its carbon graphite, with no barrier": [0, 0, 0, 0, 0, 2.5, 3.4], "still_changing_in_the_last_cycle": "100 °C", "C left in broken ligands by its first dose": [21, 21, 20, 25, 25, 25, 25], "at_400_°C_where_the_cycles_give_no_growth": {"left_on_each_nm2": {"CCHCHCHC*": 5.0, "I*": 0.81}}}, "r²SCAN+rVV10": {"outcomes": {"50 to 350 °C": "no growth of Ni", "375 °C": "no growth of Ni, with solid C favoured", "400 °C": "no growth of Ni", "425 to 650 °C": "self-limited growth"}, "°C": [100, 150, 200, 250, 300, 350, 400], "Ni in a cycle": [0, 0, 0, 0, 0, 0, 0], "Ni from the precursor alone, with no sink for its carbon": [0, 0, 0, 0, 0, 0, 0], "Ni from the precursor alone, if its residues can form solids, and its carbon graphite, with no barrier": [0, 0, 0, 0, 0, 2.5, 4.6], "C left in broken ligands by its first dose": [21, 21, 21, 25, 25, 25, 24], "at_400_°C_where_the_cycles_give_no_growth": {"left_on_each_nm2": {"CCHCHCHC*": 5.0, "I*": 4.7}, "Ni in a cycle, as the mean of the last 20 of 200 more": 0.75}}, "optB88-vdW": {"outcomes": {"50 to 200 °C": "no growth of Ni, with solid C favoured", "225 °C": "no growth of Ni", "250 to 375 °C": "no growth of Ni, with solid C favoured", "400 °C": "no growth of Ni", "425 to 525 °C": "no growth of Ni, with solid C favoured", "550 to 650 °C": "self-limited growth"}, "°C": [100, 150, 200, 250, 300, 350, 400], "Ni in a cycle": [0, 0, 0, 0, 0, 0, 0], "Ni from the precursor alone, with no sink for its carbon": [0, 0, 0, 0, 0, 0, 0], "Ni from the precursor alone, if its residues can form solids, and its carbon graphite, with no barrier": [0, 0, 0, 0, 0, 2.5, 2.8], "C left in broken ligands by its first dose": [21, 20, 19, 25, 25, 25, 25], "at_400_°C_where_the_cycles_give_no_growth": {"left_on_each_nm2": {"CCHCHCHC*": 5.0, "I*": 0.53}}}, "RPBE": {"outcomes": {"50 to 650 °C": "no growth of Ni"}, "°C": [100, 150, 200, 250, 300, 350, 400], "Ni in a cycle": [0, 0, 0, 0, 0, 0, 0], "Ni from the precursor alone, with no sink for its carbon": [0, 0, 0, 0, 0, 0, 0], "Ni from the precursor alone, if its residues can form solids, and its carbon graphite, with no barrier": [0, 0, 0, 0, 0, 0, 0], "C left in broken ligands by its first dose": [0, 0, 0, 0, 0, 0, 0], "at_400_°C_where_the_cycles_give_no_growth": {"left_on_each_nm2": {"I*": 2.5}}}, "rev-vdW-DF2, if every adsorbate crowds every other": {"50 to 75 °C": "self-limited growth, with solid C favoured", "100 to 400 °C": "no growth of Ni, with solid C favoured", "425 to 650 °C": "self-limited growth"}, "rev-vdW-DF2, if a metal atom can join or leave the film with one halogen, as at a kink": {"50 to 125 °C": "no growth of Ni, with solid C favoured", "150 °C": "no growth of Ni", "175 °C": "no growth of Ni, with solid C favoured", "200 to 275 °C": "no growth of Ni", "300 to 375 °C": "no growth of Ni, with solid C favoured", "400 °C": "no growth of Ni", "425 to 475 °C": "no growth of Ni, with solid C favoured", "500 to 650 °C": "self-limited growth"}}, "one_simulated_cycle": {"about": "Cycle 10 of rev-vdW-DF2's simulation at 500 °C, on each nm². Only the largest amounts are given.", "doses": [{"dose": "Ni(EtCp)2", "gases_given_off_less_taken_up": {"H2(g)": 8.6, "Ni(EtCp)2(g)": -1.7, "C2H2(g)": 0.031}, "left_after_its_purge": {"CCHCHCHC*": 4.3, "I*": 4.3, "CCHCCHC*": 0.31, "CCHC(CHC)CHC*": 0.14}}, {"dose": "CH3CH2I", "gases_given_off_less_taken_up": {"H2(g)": 0.43, "CH3CH2I(g)": -0.42, "C2H4(g)": 0.17, "C2H2(g)": 0.05, "I(g)": 0.015}, "left_after_its_purge": {"I*": 4.7, "CCHCHCHC*": 4.7, "CCHCCHC*": 0.15, "CCHC(CHC)CHC*": 0.099}}, {"dose": "H2", "gases_given_off_less_taken_up": {"H2(g)": -22, "C2H4(g)": 10, "CH4(g)": 4.3, "HI(g)": 0.41, "C2H2(g)": 0.036}, "left_after_its_purge": {"I*": 4.3}}]}, "simulated_window_up_to_400_°C": {"rev-vdW-DF2": "none", "r²SCAN+rVV10": "none", "optB88-vdW": "none", "RPBE": "none", "agreement": "No functional has one.", "rev-vdW-DF2, if every adsorbate crowds every other": "none", "rev-vdW-DF2, if a metal atom can join or leave the film with one halogen, as at a kink": "none", "solids_within_a_cycle": "At 500 °C rev-vdW-DF2 favours solid C after Ni(EtCp)2, by 1.13 eV an atom; and C after CH3CH2I, by 1.20 eV an atom. The model keeps such atoms on top, for another dose to remove, so a real film may be less pure, or that solid."}}